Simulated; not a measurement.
{"formula": "Ti6GaGe", "space_group": "P-6m2", "property": "relaxed structure and formation energy", "method": {"name": "r²SCAN", "program": "dft", "known_error": "On alloys and other crystals with few anions or none in our tests, it missed measured formation enthalpies by 0.05 eV per atom and volumes by 1.5% on average. Its competing phases and elements may have used any of our builds. Put on one zero, their energies agreed within 0.13 meV per atom in nine of ten, but about one magnetic run in fifty ended in another state."}, "notes": ["A learned potential took the relaxation's first steps, and DFT finished it. No distortion of lower symmetry was looked for, except any that an order of spins or orbitals brings, so the crystal may be unstable against one.", "The hull is built from a list of measured and predicted phases of these elements, in the same method. Most of those were relaxed by a learned potential and then loosely by DFT, which in a few left the potential's cell as it was.", "In our tests the cohesive energies of 22 transition metals missed by 0.4 eV per atom on average, and a compound carries its elements' errors in proportion.", "The states at the Fermi level are averaged over about 0.1 eV.", "A label such as Ti1 counts that element's sites, in the structure's order.", "The formation energy is relative to ω-Ti (lower in r²SCAN than its usual form), α-Ga and diamond Ge.", "Our list of phases has no other structure of this formula, so none was compared."], "structure": {"cell": {"a": 5.676, "c": 4.597}, "sites": [["Ti", "3j", 0.4957, 0.5043, 0], ["Ti", "3k", 0.8368, 0.1632, 0.5], ["Ga", "1a", 0, 0, 0], ["Ge", "1d", "1/3", "2/3", 0.5]], "relaxed_in": "r²SCAN", "before_relaxation": {"source": "a calculated one from the Alexandria database", "space_group": "P-6m2", "cell": {"a": 5.686, "c": 4.626}, "sites": [["Ti", "3j", 0.4965, 0.5035, 0], ["Ti", "3k", 0.8358, 0.1642, 0.5], ["Ga", "1a", 0, 0, 0], ["Ge", "1d", "1/3", "2/3", 0.5]]}}, "values": {"formation_energy_eV_per_atom": -0.396, "energy_above_hull_meV_per_atom": 28, "cohesive_energy_eV_per_atom": 4.75, "band_gap_eV": 0.0, "states_at_fermi_level_per_eV_per_atom": 0.56, "unenhanced_sommerfeld_coefficient_mJ_per_K2_per_mol_of_atoms": 1.32, "density_g_per_cm3": 5.56, "volume_Å3_per_atom": 16.03, "magnetic_order": "none", "dimensions_of_bonding": 3, "is_polar": false, "nearest_neighbours_Å": {"Ti–Ti": 2.76, "Ti–Ga": 2.8, "Ti–Ge": 2.8}, "neighbours": {"Ti1": "8 Ti (2 at 2.76, 4 at 2.84 and 2 at 2.91 Å), 2 Ge at 2.80 Å and 2 Ga at 2.84 Å [anticuboctahedron]", "Ti2": "8 Ti (2 at 2.78, 4 at 2.84 and 2 at 2.90 Å), 2 Ga at 2.80 Å and 2 Ge at 2.84 Å [anticuboctahedron]", "Ga": "12 Ti (6 at 2.80 and 6 at 2.84 Å) [anticuboctahedron]", "Ge": "12 Ti (6 at 2.80 and 6 at 2.84 Å) [anticuboctahedron]"}, "lowest_mixture_of_other_formulas": [{"formula": "Ti3Ga", "space_group": "P6_3/mmc", "share_of_atoms": 0.5, "formation_energy_eV_per_atom": -0.346, "structure_is_from": "the Materials Project"}, {"formula": "Ti2Ge", "space_group": "P-62m", "share_of_atoms": 0.375, "formation_energy_eV_per_atom": -0.67, "structure_is_from": "Alexandria"}, {"formula": "Ti", "share_of_atoms": 0.125}], "energy_above_that_mixture_meV_per_atom": 28}, "notes_on_the_results": {"notes": ["The relaxed crystal is itself among the listed phases, one from Alexandria.", "No lower state came from starting with parallel or opposed spins."]}, "run_times": {"relaxation_and_ground_state": ["The learned potential PET-MAD, first guess at the structure, which DFT may not use (8 atoms): 11 s on 4 vCPUs (AMD EPYC).", "r²SCAN single point, 2 runs (8 atoms): 13 s (80 k-points, spin-polarised) and 16 s (891 k-points) on 4 vCPUs (Intel Xeon).", "r²SCAN relaxation (8 atoms, 392 k-points, 6 steps): 23 s on 4 vCPUs (Intel Xeon).", "r²SCAN single point, 8 runs (8 atoms, light settings): from 9 s (441 k-points) to 51 s (441 k-points, spin-polarised) on 4 vCPUs (AMD EPYC), summing to 2.8 min.", "r²SCAN single point, 4 runs (16 atoms, spin-polarised, light settings): from 12 s (245 k-points) to 49 s (216 k-points) on 16 vCPUs (AMD EPYC), summing to 1.9 min.", "r²SCAN single point with band energies (8 atoms, 441 k-points, bands at 152 k-points): 19 s on 4 vCPUs (Intel Xeon 6975P-C).", "Together these used 48 vCPU-minutes."]}}